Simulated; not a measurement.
{"formula": "GaAl3N4", "space_group": "Cm", "property": "self-trapping of a carrier as a small polaron", "of": {"carrier": "electron"}, "method": {"name": "r²SCAN supercell at one k-point, searched from several distortions in PBEsol, with the carrier's self-interaction avoided by taking its energy from an orbital of the distorted, neutral cell and its forces from a run with a twentieth of it, and corrected for the cell's size", "program": "VASP 6.6.1, with our DFT code for the permittivities, and pydefect 0.10.1 for the correction", "known_error": "In 34 cases in oxides and halides, of which only three were free holes, it agreed with measurement on whether a carrier traps itself."}, "notes": ["A starting distortion around a single atom was calculated for Ga and Al, and for no other element.", "Only a few of the crystal's bonds and sites were distorted, so a trap elsewhere isn't ruled out.", "The remaining notes are on the crystal's structure and ground state.", "The gap in r²SCAN is typically 20 to 30% too narrow, by our tests."], "caution": "Some of these results are doubtful; see the notes after them.", "structure": {"cell": {"a": 11.437, "b": 3.125, "c": 5.41, "beta": 118.23}, "sites": [["Ga", "2a", 0, 0, 0], ["Al", "2a", 0.2479, 0, 0.5825], ["Al", "2a", 0.4992, 0, 0.4999], ["Al", "2a", 0.7503, 0, 0.0836], ["N", "2a", 0.1937, 0, 0.1936], ["N", "2a", 0.4357, 0, 0.7633], ["N", "2a", 0.6886, 0, 0.6899], ["N", "2a", 0.9389, 0, 0.2791]], "relaxed_in": "r²SCAN", "starting_structure": "an ordered model of a disordered alloy, made by putting other elements into a structure from the Materials Project or the Crystallography Open Database and relaxing it with the learned potential PET-OMat"}, "values": {"trapping_energy_eV": 0.0}, "ground_state": {"method": "r²SCAN", "program": "our DFT code", "energy_above_hull_meV_per_atom": 5, "magnetic_order": "none"}, "notes_on_the_results": {"notes": ["The supercell has 64 atoms, and its images lie 9.7 Å apart. In that cell, at one mean-value k-point, away from Γ, VASP relaxed five starting distortions with PBEsol, in which none bound the electron, and then the likeliest that hadn't stayed localised with r²SCAN. In r²SCAN, at that k-point, the undistorted cell's lowest empty orbital is 65% on N, 27% on Ga and 8% on Al, counting only what lies within spheres about the atoms, which would miss much of it if it is s-like.", "No self-trapped electron was found. Held on and around one Ga (one with 4 N neighbours), it costs 0.80 eV more than a free electron at the conduction-band bottom, and is on the verge of spreading out. So the trapping energy is given as 0. A large polaron, wider than the cell, isn't ruled out.", "Another form of this crystal is 3 meV per atom lower, so this one may be unstable to a distortion that this supercell can't hold."]}, "run_times": {"this_property": ["Our DFT code, r²SCAN single point (8 atoms, 120 k-points): 4 s on 4 vCPUs (Intel Xeon 6975P-C).", "Our DFT code, r²SCAN DFPT Γ-point phonons, permittivity and Born charges with their ground state (8 atoms, 120 k-points, further k-points of its own for the field's response): 43 s on 4 vCPUs (Intel Xeon Platinum 8488C).", "pydefect, finite-size charge corrections, 2 runs: 2 to 3 s each on 4 vCPUs (AMD EPYC)."]}}